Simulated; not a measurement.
{"formula": "Sr6I7Br5", "space_group": "Amm2", "property": "Bader charges", "method": {"name": "r²SCAN+rVV10, with Bader's analysis of the density", "program": "our DFT code", "known_error": "In our tests on over 100 crystals, our DFT code's and VASP's mean charges of an element differed by 0.01 e in the median, and by about 0.3 e at most, in perchlorates, where our DFT code's match a calculation with all the electrons."}, "notes": ["A Bader charge is not an oxidation state: in a salt it's usually smaller, and in an alloy it also counts how the atoms share the space.", "Our own script averages the atoms' charges, and gives any maximum of the density on a bond between two like atoms of a non-metal or metalloid to those atoms.", "The values leave out spin–orbit coupling.", "The remaining notes are on the crystal's structure and ground state.", "The gap of a halide in r²SCAN+rVV10 is typically 25 to 35% too narrow, by our tests.", "With spin–orbit coupling a gap in r²SCAN+rVV10 is usually too narrow, so it needn't be nearer the real one than the gap without."], "structure": {"cell": {"a": 14.365, "b": 10.93, "c": 10.015}, "sites": [["Sr", "2a", 0, 0, 0], ["Sr", "2b", 0.5, 0, 0.485], ["Sr", "4c", 0.174, 0, 0.4722], ["Sr", "4c", 0.3337, 0, 0.9787], ["I", "2a", 0, 0, 0.6822], ["I", "4e", 0.5, 0.2019, 0.9739], ["I", "8f", 0.1681, 0.2016, 0.9963], ["Br", "2a", 0, 0, 0.2969], ["Br", "4c", 0.3334, 0, 0.6746], ["Br", "4c", 0.3397, 0, 0.2837]], "relaxed_in": "r²SCAN+rVV10", "starting_structure": "a calculated one from the Alexandria database"}, "values": {"mean_charges_e": {"Sr": 1.58, "I": -0.77, "Br": -0.81}, "mean_basin_volumes_Å3": {"Sr": 20.3, "I": 59.3, "Br": 46.1}}, "ground_state": {"method": "r²SCAN+rVV10", "program": "our DFT code", "energy_above_hull_meV_per_atom": 77, "magnetic_order": "none"}, "notes_on_the_results": {"notes": ["The basins leave out 2% of the cell, where the density is under 0.001 electrons per bohr³."]}, "run_times": {"this_property": ["Our DFT code, r²SCAN+rVV10 single point with Bader charges (18 atoms, 48 k-points): 30 s on 16 vCPUs (Intel Xeon)."]}}